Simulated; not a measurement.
{"formula": "GaTe", "space_group": "C2/m", "property": "infrared spectrum", "method": {"name": "r²SCAN+rVV10, from the harmonic vibrations at Γ and the Born charges, with the response to a field in r²SCAN", "program": "dft", "known_error": "In our tests of r²SCAN on 200 measured infrared and Raman lines of 41 crystals, half of the frequencies were within 1.6% and nine in ten within 7%, soft ones worst, but no intensity was compared with a measurement."}, "notes": ["By symmetry, the optical modes are 12Ag + 6Bg, seen in Raman spectra alone; and 5Au + 10Bu, seen in infrared spectra alone.", "The lines are at their harmonic, transverse frequencies. Stability away from Γ wasn't calculated. Only some are described one by one, mostly the strongest. Intensities are areas, averaged over directions and for a mole of the formula as it's written. A relative one has the largest as 100, and is null where symmetry forbids the line. Brackets give the direction of the field that is absorbed. Only the main shares of the kinetic energy are given. A line with no motion named may still stretch bonds.", "The values leave out spin–orbit coupling.", "The remaining notes are on the crystal's structure and ground state.", "The gap in r²SCAN+rVV10 is typically 20 to 30% too narrow, by our tests."], "values": {"infrared_active_lines": 15, "strongest_line_cm-1": 176, "its_intensity_km_per_mol": 92.6, "total_intensity_km_per_mol": 216, "highest_polar_longitudinal_frequency_cm-1": 277, "lines": [{"frequency_cm-1": 41, "symmetry": "Ag", "relative_intensity": null, "raman_active": true, "kinetic_energy": "Te 64%, Ga 36%"}, {"frequency_cm-1": 143, "symmetry": "Bu (⊥ b)", "relative_intensity": 39, "raman_active": false, "kinetic_energy": "Te 51%, Ga 49%"}, {"frequency_cm-1": 161, "symmetry": "Bu (⊥ b)", "relative_intensity": 11, "raman_active": false, "kinetic_energy": "Ga 58%, Te 42%", "motion": "stretches Ga–Te"}, {"frequency_cm-1": 172, "symmetry": "Au (∥ b)", "relative_intensity": 14, "raman_active": false, "kinetic_energy": "Ga 64%, Te 36%", "motion": "stretches Ga–Te"}, {"frequency_cm-1": 176, "symmetry": "Au (∥ b)", "relative_intensity": 100, "raman_active": false, "kinetic_energy": "Ga 64%, Te 36%", "motion": "stretches Ga–Te"}, {"frequency_cm-1": 197, "symmetry": "Bu (⊥ b)", "relative_intensity": 47, "raman_active": false, "kinetic_energy": "Ga 71%, Te 29%", "motion": "stretches Ga–Te"}, {"frequency_cm-1": 206, "symmetry": "Bu (⊥ b)", "relative_intensity": 13, "raman_active": false, "kinetic_energy": "Ga 70%, Te 30%", "motion": "stretches Ga–Te"}, {"frequency_cm-1": 216, "symmetry": "Bu (⊥ b)", "relative_intensity": 2, "raman_active": false, "kinetic_energy": "Ga 80%, Te 20%", "motion": "stretches Ga–Te"}, {"frequency_cm-1": 277, "symmetry": "Bu (⊥ b)", "relative_intensity": 3, "raman_active": false, "kinetic_energy": "Ga 95%"}, {"frequency_cm-1": 285, "symmetry": "Ag", "relative_intensity": null, "raman_active": true, "kinetic_energy": "Ga 94%"}], "all_absorbing_lines_cm-1": [42, 52, 70, 92, 93, 116, 143, 161, 167, 172, 176, 197, 206, 216, 277], "their_relative_intensities": [0, 0, 0, 1, 0, 2, 39, 11, 0, 14, 100, 47, 13, 2, 3]}, "structure": {"cell": {"a": 17.595, "b": 4.084, "c": 10.542, "beta": 105.27}, "sites": [["Ga", "4i", 0.0629, 0, 0.0825], ["Ga", "4i", 0.2604, 0, 0.6987], ["Ga", "4i", 0.3623, 0, 0.5829], ["Te", "4i", 0.0409, 0, 0.3254], ["Te", "4i", 0.3395, 0, 0.3248], ["Te", "4i", 0.345, 0, 0.9481]], "relaxed_in": "r²SCAN+rVV10", "starting_structure": "a measured one from the Crystallography Open Database"}, "measured": ["The measured highest Raman-active phonon that isn't an LO mode is 284 cm⁻¹, at room temperature, by Raman spectroscopy, on a single crystal (Hoang et al., Scientific Reports, 2021).", "A measured frequency includes anharmonicity, which a harmonic one leaves out, and a mode that the measurement doesn't see can lie higher."], "ground_state": {"method": "r²SCAN+rVV10", "program": "dft", "energy_above_hull_meV_per_atom": 0, "magnetic_order": "none"}, "notes_on_the_results": {"notes": ["The Born charges, as means over directions and each element's atoms, are 1.69 for Ga and −1.69 for Te."]}, "run_times": {"this_property": ["r²SCAN+rVV10 finite-difference Γ-point phonons with their ground state (12 atoms, 60 k-points): 9.6 min on 16 vCPUs (Intel Xeon).", "r²SCAN DFPT permittivity and Born charges with their ground state (12 atoms, 60 k-points, 576-point k-mesh for the field's response in a reduced basis): 11 min on 16 vCPUs (Intel Xeon).", "Together these used 5.6 vCPU-hours."]}}